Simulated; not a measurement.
{"material": "amorphous SiO₂/largely crystalline HfO₂ with an oxide layer of 75% Ta and 25% V", "family": "dipole layers between amorphous silica and largely crystalline hafnia", "design": {"dopant": "Ta", "codopant": "V", "share": 25}, "added_cations_1e14_per_cm2": {"Ta": 5.44, "V": 1.81}, "method": "Learned potentials made this structure. NEP89 quenched the two films, and PET-MAD relaxed them, and then, with every mass set to 25 u, melted the middle of the stack at 5000 K, held it at 3200 K for 4.5 ps, cooled it to 1400 K in 9 ps and then to 100 K, and relaxed it. r²SCAN at 500 eV (PAW, Γ point, dipole correction) then relaxed it for up to 12 steps, towards 0.12 eV/Å. Atoms tagged 0 stayed where the potentials put them, and those tagged 2 moved as one body. The undoped stacks' and crystalline oxides' values were calculated beforehand in the DFT code, with the same PAW files. A threshold shift is the vacuum step of a blank, which is the same stack with a layer of HfO₂, less this stack's.", "check_against_measurements": "This method missed its check: for six elements, differences between mean shifts were 0.32 V off, where 0.25 was allowed and predicting no change gives 0.44. That supports a large change's direction, and not its size. The other quantities are unchecked. No measured shift was compared for V.", "limits": "There is no silicon channel, gate metal or fixed charge, and the layer was put at the interface by hand. The potentials have no explicit long-range electrostatics. PET-MAD's energies favour large dipoles more than r²SCAN's do, so it probably exaggerates differences between layers. The slab's free faces can set its gap. The melt's height is fixed by an assumed volume for each oxide, which the added thickness mostly repeats.", "note": "This is one small glass. Its step scatters from glass to glass by 0.6 to 1.2 V, depending on the layer, so only the mean of many is a prediction. A state's shares are as the DFT code divides it among the atoms, and another division would give other shares.", "zero_of_the_shifts": "The blank only adds HfO₂ to HfO₂, which should shift nothing, yet its vacuum step lies 0.26 ± 0.05 V from that of the stack with no layer, for an unknown cause. So the zero of these shifts is unsure by about that much, and those from the blank were mostly more negative than the measured ones. This layer's mean shift is negative from the blank and positive from the stack with no layer, so the calculation doesn't show which way it moves a threshold.", "threshold_shift_of_all_cells_V": {"mean": -0.199, "standard_error": 0.051, "cells": 126, "mean_from_the_stack_with_no_layer": 0.058}, "r2SCAN": {"vacuum_step_hafnia_less_silica_eV": -1.387, "slab_gap_eV": 2.273, "highest_filled_state_shares": {"O": 0.93, "Si": 0.0, "Hf": 0.07, "V": 0.0, "Ta": 0.0}, "lowest_empty_state_shares": {"O": 0.27, "Si": 0.0, "Hf": 0.02, "V": 0.68, "Ta": 0.03}, "threshold_shift_V": 0.022, "largest_force_left_eV_per_angstrom": 0.098, "dopants": {"Ta": {"effective_coordination_number": 4.6, "oxygen_bond_angstrom": 1.905, "share_of_its_oxygens_on_Si": 0.09, "share_of_its_oxygens_on_Hf": 0.48}, "V": {"effective_coordination_number": 3.79, "oxygen_bond_angstrom": 1.704, "share_of_its_oxygens_on_Si": 0.0, "share_of_its_oxygens_on_Hf": 0.38}}, "Si_O_Si_bridges": 47, "oxygens_on_one_Si": 2, "O_O_bonds": 0}, "structure_from_the_learned_potentials": {"cell_angstrom": [10.5, 10.5, 30.0], "elements": "O O O O O Si Si O Si Si Si Si O O O O O O Si O O O Si O Si Si O Si Si O O O O O O Si O O O O Si O O O O Si Si Si O O O Si Si Si O O O O O O O Si O O O Si O O Si Si O O Hf O O O Hf Hf O O O O Hf O O Hf O O Hf O Hf O O O Hf O O O O O Hf Hf O O O O O O O Hf O O O O O O O Hf Hf Hf Hf O O O O O Hf O O Hf Hf O O Hf Hf O O Hf Hf O Hf Hf O O O O O V V O O O Ta O O Ta O O O Ta O O O O O O Ta Ta O Ta O O", "tags": "0001110111010010110000111011001110100011000101001010110000100111100011111221121121211121112222111222211222222112111211222111222222121121121112211111111111111111111111111111", "positions_angstrom": [[0.65, 7.372, 8.696], [7.923, 1.244, 8.925], [8.606, 9.774, 5.912], [2.051, 3.102, 13.303], [2.828, 10.198, 11.016], [7.965, 6.66, 10.055], [7.054, 9.508, 6.354], [6.836, 6.917, 11.188], [8.192, 2.799, 9.245], [5.655, 5.96, 11.706], [3.577, 5.791, 7.287], [3.263, 9.976, 12.556], [9.646, 9.429, 8.219], [1.666, 3.479, 5.36], [8.965, 7.892, 10.191], [0.365, 2.667, 7.458], [0.25, 4.504, 12.045], [2.721, 6.93, 10.975], [6.63, 6.561, 7.09], [2.725, 1.775, 6.981], [2.504, 6.864, 6.688], [7.392, 6.573, 8.534], [1.342, 1.635, 13.169], [0.905, 1.326, 11.598], [6.848, 3.281, 11.826], [6.426, 0.661, 8.662], [5.622, 0.486, 10.053], [9.431, 4.085, 11.269], [10.016, 9.482, 6.651], [9.395, 3.806, 5.587], [9.583, 2.998, 10.06], [8.789, 5.357, 10.509], [7.413, 10.236, 11.826], [0.58, 0.2, 6.468], [6.057, 1.952, 12.266], [1.262, 1.297, 7.471], [8.175, 3.65, 7.9], [7.003, 2.709, 5.661], [6.938, 3.282, 10.193], [4.861, 5.54, 10.356], [0.353, 3.848, 6.311], [1.536, 0.612, 8.9], [5.041, 6.431, 7.378], [4.872, 10.145, 12.528], [3.737, 4.37, 6.541], [3.08, 7.023, 12.566], [5.783, 1.675, 5.97], [3.136, 2.977, 5.976], [8.395, 3.392, 12.324], [4.432, 2.27, 5.243], [2.511, 0.548, 13.503], [7.929, 3.869, 6.314], [3.257, 5.563, 10.247], [1.388, 0.217, 10.477], [6.676, 9.743, 7.927], [6.801, 7.912, 6.185], [5.627, 1.62, 7.604], [6.175, 0.134, 5.528], [4.674, 6.747, 12.72], [0.434, 5.36, 6.928], [0.163, 8.031, 6.235], [10.211, 8.507, 9.41], [0.434, 9.425, 10.5], [6.119, 4.591, 12.416], [2.806, 8.505, 13.148], [0.928, 6.899, 7.141], [2.892, 5.455, 8.718], [7.207, 5.324, 6.203], [5.971, 0.449, 11.638], [1.796, 4.442, 12.467], [2.654, 4.328, 11.093], [2.239, 5.808, 13.273], [10.282, 2.67, 19.185], [1.559, 0.152, 22.744], [10.304, 8.257, 24.754], [6.206, 0.556, 18.666], [6.835, 7.881, 19.554], [3.307, 1.569, 23.228], [3.187, 6.529, 21.094], [10.404, 1.372, 20.991], [6.808, 0.199, 24.699], [0.987, 0.653, 18.663], [10.305, 6.817, 23.231], [3.538, 9.304, 17.881], [5.471, 5.953, 15.506], [8.564, 5.203, 20.577], [5.055, 7.932, 22.941], [9.908, 9.311, 13.308], [1.485, 0.002, 20.657], [6.164, 3.966, 17.668], [5.056, 9.405, 24.329], [8.567, 5.403, 22.745], [3.306, 0.199, 24.7], [8.553, 7.929, 22.943], [1.735, 5.105, 17.359], [5.02, 2.565, 19.864], [6.936, 1.408, 21.106], [6.802, 8.258, 24.757], [5.056, 2.683, 22.937], [6.807, 5.448, 24.7], [5.056, 4.154, 24.328], [1.546, 5.035, 20.695], [10.178, 9.299, 20.834], [10.309, 5.448, 24.704], [3.306, 5.45, 24.702], [3.307, 8.259, 24.755], [8.567, 0.152, 22.745], [1.558, 5.402, 22.745], [10.308, 0.197, 24.702], [10.364, 7.803, 19.519], [10.291, 4.011, 20.818], [8.556, 2.68, 22.942], [6.871, 9.293, 16.601], [0.544, 8.61, 17.642], [1.442, 3.808, 18.842], [1.555, 7.93, 22.944], [5.848, 7.088, 17.796], [3.4, 7.527, 19.324], [3.304, 6.82, 23.23], [6.804, 6.819, 23.231], [1.556, 9.404, 24.33], [0.287, 5.54, 16.126], [6.854, 4.095, 20.639], [2.962, 6.876, 17.063], [5.061, 0.156, 22.744], [10.308, 3.008, 24.752], [8.556, 9.403, 24.33], [6.804, 3.009, 24.753], [1.559, 2.68, 22.94], [1.558, 4.154, 24.329], [8.568, 0.026, 20.68], [3.308, 3.008, 24.754], [1.897, 8.691, 19.958], [4.769, 4.392, 20.769], [6.805, 1.57, 23.229], [10.375, 6.548, 21.117], [8.68, 3.871, 18.939], [8.559, 4.154, 24.329], [5.251, 0.28, 20.536], [6.878, 6.628, 21.058], [6.912, 2.701, 19.105], [10.307, 1.567, 23.228], [5.057, 5.405, 22.743], [2.992, 3.777, 21.173], [9.568, 0.084, 16.613], [7.195, 8.236, 14.154], [6.93, 9.412, 20.905], [0.636, 10.219, 17.212], [9.221, 5.577, 15.316], [4.875, 8.696, 19.941], [1.802, 10.11, 15.935], [8.057, 6.597, 16.163], [4.971, 5.242, 17.215], [1.384, 6.343, 19.001], [8.727, 3.867, 15.094], [6.443, 7.582, 15.749], [0.137, 1.705, 14.247], [8.437, 9.245, 18.863], [7.656, 1.863, 16.802], [7.7, 0.122, 17.557], [9.384, 6.202, 13.883], [4.635, 8.546, 15.394], [10.341, 2.569, 17.014], [3.307, 0.748, 20.972], [8.153, 0.759, 14.533], [4.246, 5.488, 19.075], [8.232, 9.727, 13.477], [3.076, 8.641, 16.317], [8.644, 6.73, 19.2], [9.256, 2.133, 15.553], [8.64, 1.305, 19.075], [3.418, 4.316, 16.673]]}, "structure_after_r2SCAN": {"cell_angstrom": [10.5, 10.5, 30.0], "elements": "O O O O O Si Si O Si Si Si Si O O O O O O Si O O O Si O Si Si O Si Si O O O O O O Si O O O O Si O O O O Si Si Si O O O Si Si Si O O O O O O O Si O O O Si O O Si Si O O Hf O O O Hf Hf O O O O Hf O O Hf O O Hf O Hf O O O Hf O O O O O Hf Hf O O O O O O O Hf O O O O O O O Hf Hf Hf Hf O O O O O Hf O O Hf Hf O O Hf Hf O O Hf Hf O Hf Hf O O O O O V V O O O Ta O O Ta O O O Ta O O O O O O Ta Ta O Ta O O", "tags": "0001110111010010110000111011001110100011000101001010110000100111100011111221121121211121112222111222211222222112111211222111222222121121121112211111111111111111111111111111", "positions_angstrom": [[0.65, 7.372, 8.696], [7.923, 1.244, 8.925], [8.606, 9.774, 5.912], [1.987, 3.08, 13.321], [2.894, 10.163, 10.995], [8.023, 6.634, 10.026], [7.054, 9.508, 6.354], [6.957, 6.785, 11.236], [8.222, 2.789, 9.234], [5.721, 5.867, 11.689], [3.577, 5.791, 7.287], [3.362, 9.94, 12.53], [9.646, 9.429, 8.219], [1.666, 3.479, 5.36], [8.969, 7.905, 10.185], [0.365, 2.667, 7.458], [0.407, 4.541, 11.832], [2.793, 6.878, 10.962], [6.63, 6.561, 7.09], [2.725, 1.775, 6.981], [2.504, 6.864, 6.688], [7.392, 6.573, 8.534], [1.422, 1.554, 13.169], [0.971, 1.276, 11.604], [6.975, 3.24, 11.843], [6.426, 0.661, 8.662], [5.69, 0.475, 10.089], [9.538, 4.106, 11.174], [10.016, 9.482, 6.651], [9.395, 3.806, 5.587], [9.625, 2.946, 10.029], [8.92, 5.345, 10.35], [7.479, 9.999, 11.826], [0.58, 0.2, 6.468], [6.348, 1.834, 12.307], [1.262, 1.297, 7.471], [8.175, 3.65, 7.9], [7.003, 2.709, 5.661], [6.998, 3.28, 10.211], [4.951, 5.54, 10.298], [0.353, 3.848, 6.311], [1.536, 0.612, 8.9], [5.041, 6.431, 7.378], [4.966, 10.11, 12.524], [3.737, 4.37, 6.541], [3.16, 6.978, 12.547], [5.783, 1.675, 5.97], [3.136, 2.977, 5.976], [8.516, 3.504, 12.299], [4.432, 2.27, 5.243], [2.646, 0.533, 13.48], [7.929, 3.869, 6.314], [3.344, 5.521, 10.232], [1.447, 0.182, 10.47], [6.676, 9.743, 7.927], [6.801, 7.912, 6.185], [5.627, 1.62, 7.604], [6.175, 0.134, 5.528], [4.749, 6.668, 12.7], [0.434, 5.36, 6.928], [0.163, 8.031, 6.235], [10.223, 8.511, 9.409], [0.49, 9.397, 10.492], [6.11, 4.477, 12.407], [2.926, 8.468, 13.116], [0.928, 6.899, 7.141], [2.892, 5.455, 8.718], [7.207, 5.324, 6.203], [6.118, 0.356, 11.656], [1.882, 4.412, 12.436], [2.849, 4.27, 11.134], [2.315, 5.77, 13.266], [10.52, 2.049, 19.272], [1.804, -0.502, 22.84], [10.549, 7.603, 24.85], [6.441, -0.082, 18.78], [7.096, 7.239, 19.642], [3.552, 0.915, 23.324], [3.433, 5.904, 21.182], [10.643, 0.734, 21.086], [7.053, -0.455, 24.795], [1.203, 0.033, 18.745], [10.55, 6.163, 23.327], [3.845, 8.745, 17.994], [5.784, 5.369, 15.568], [8.811, 4.561, 20.676], [5.3, 7.278, 23.036], [9.955, 8.873, 13.15], [1.725, -0.623, 20.749], [6.457, 3.398, 17.766], [5.301, 8.751, 24.425], [8.812, 4.749, 22.841], [3.551, -0.454, 24.796], [8.798, 7.275, 23.039], [2.009, 4.509, 17.467], [5.26, 1.987, 19.924], [7.166, 0.748, 21.198], [7.047, 7.604, 24.853], [5.3, 2.029, 23.033], [7.052, 4.794, 24.796], [5.301, 3.501, 24.424], [1.794, 4.399, 20.792], [10.422, 8.666, 20.926], [10.554, 4.794, 24.8], [3.551, 4.796, 24.798], [3.552, 7.605, 24.851], [8.812, -0.502, 22.841], [1.803, 4.748, 22.841], [10.553, -0.457, 24.798], [10.623, 7.175, 19.618], [10.544, 3.37, 20.918], [8.801, 2.026, 23.038], [7.106, 8.715, 16.659], [0.767, 8.022, 17.721], [1.687, 3.188, 18.924], [1.8, 7.276, 23.04], [6.113, 6.509, 17.854], [3.651, 6.912, 19.421], [3.549, 6.166, 23.325], [7.048, 6.165, 23.327], [1.801, 8.751, 24.426], [0.524, 4.938, 16.285], [7.114, 3.439, 20.767], [3.193, 6.327, 17.196], [5.306, -0.498, 22.84], [10.553, 2.354, 24.848], [8.801, 8.75, 24.426], [7.049, 2.355, 24.849], [1.804, 2.026, 23.036], [1.803, 3.5, 24.425], [8.809, -0.604, 20.772], [3.553, 2.354, 24.85], [2.143, 8.08, 20.028], [5.029, 3.796, 20.851], [7.05, 0.916, 23.325], [10.625, 5.913, 21.211], [8.922, 3.248, 19.048], [8.804, 3.5, 24.425], [5.491, -0.402, 20.635], [7.102, 5.967, 21.134], [7.14, 2.077, 19.204], [10.552, 0.913, 23.324], [5.302, 4.751, 22.839], [3.26, 3.169, 21.263], [9.78, -0.511, 16.66], [7.366, 7.749, 14.156], [7.193, 8.744, 21.008], [0.84, 9.631, 17.28], [9.48, 5.045, 15.442], [5.126, 8.064, 20.058], [2.05, 9.552, 16.042], [8.345, 6.136, 16.208], [5.276, 4.67, 17.291], [1.638, 5.726, 19.106], [8.859, 3.368, 15.267], [6.68, 7.046, 15.754], [0.258, 1.417, 14.275], [8.672, 8.627, 18.948], [7.849, 1.258, 16.913], [7.929, -0.491, 17.658], [9.734, 5.636, 14.005], [4.853, 7.957, 15.469], [10.531, 1.963, 17.106], [3.554, 0.1, 21.063], [8.352, 0.249, 14.585], [4.538, 4.915, 19.157], [8.304, 9.299, 13.415], [3.326, 8.089, 16.448], [8.899, 6.104, 19.307], [9.408, 1.621, 15.655], [8.88, 0.684, 19.168], [3.704, 3.773, 16.765]]}, "run_times": ["melt and quench of 2 cells with the learned potential PET-MAD, 64 runs (172 atoms): 2,149 to 5,078 s each on 4 vCPUs (AMD EPYC, Intel Xeon).", "r²SCAN relaxation, 128 runs (172 atoms): 144 to 738 s each on 16 vCPUs (AMD EPYC, Intel Xeon).", "HSE06 single point, 4 runs (172 atoms): 580 to 1,245 s each on 16 vCPUs (AMD EPYC, Intel Xeon)."]}